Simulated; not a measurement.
{"formula": "Sb2Te3", "space_group": "R-3m", "property": "the elastic constants, and the bulk, shear and Young's moduli", "method": {"name": "small strains, starting from the crystal as relaxed in rVV10", "program": "VASP 6.6.1", "run_in": "rVV10", "as_run": ["VASP strained the relaxed crystal, in rVV10."], "in_general": "The cell is strained slightly along each independent direction, its atoms are relaxed, and the elastic constants are read from the stresses, in the ground state's own method and magnetic order. The moduli are Hill's means for a dense polycrystal at 0 K. They say how a perfect crystal gives at first, and nothing of when it yields or breaks. Our DFT code, VASP or ABINIT gives the forces and stresses, and our own scripts fit the constants to them. Outside our DFT code they also relax the atoms, and they correct VASP's stress for its cutoff."}, "notes": ["VASP strained the relaxed crystal, in rVV10."], "caution": "Some of these results are doubtful; see the notes after them.", "structure": {"cell": {"a": 4.395, "c": 30.809}, "sites": [["Sb", "6c", 0, 0, 0.3989], ["Te", "3a", 0, 0, 0], ["Te", "6c", 0, 0, 0.2119]], "relaxed_in": "rVV10", "starting_structure": "a measured one from the Crystallography Open Database"}, "values": {"bulk_modulus_in_GPa": 35, "shear_modulus_in_GPa": 20, "Young's_modulus_in_GPa": 51}, "notes_on_the_results": {"notes": ["Elastic constants in GPa (atoms relaxed under strains of about 2%, x along a and y in the plane of a and b): C₁₁ = 71.3, C₁₂ = 18.6, C₁₃ = 24.0, C₃₃ = 42.5, C₄₄ = 25.0, C₁₄ = −12.8.", "A polycrystal, by Hill's mean: bulk modulus 34.6 GPa, shear modulus 20.3 GPa, Young's modulus 50.9 GPa, Poisson's ratio 0.25.", "A strain moves atoms by up to 0.09 Å, so a constant may depend on the strain's size."]}, "run_times": {"this_calculation": ["The learned potential PET-OMat, finite-difference Hessian to precondition DFT's relaxation, 5 runs (5 atoms): 8 s each on 4 vCPUs, summing to 40 s.", "VASP, rVV10 relaxation in a fixed cell for the elastic constants, 5 runs (5 atoms, 16×16×16 k-mesh): from 9.0 min (3 steps) to 77 min (5 steps) on 16 vCPUs, summing to 4.6 h.", "VASP, rVV10 single point for the elastic constants (5 atoms, 16×16×16 k-mesh): 4.0 min on 16 vCPUs (Intel Xeon).", "Together these used 75 vCPU-hours."]}}